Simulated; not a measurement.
{"formula": "C16H15N3O", "space_group": "P2_1", "property": "Bader charges", "method": {"name": "r²SCAN+rVV10, with Bader's analysis of the density", "program": "our DFT code", "known_error": "In our tests on over 100 crystals, our DFT code's and VASP's mean charges of an element differed by 0.01 e in the median, and by about 0.3 e at most, in perchlorates, where our DFT code's match a calculation with all the electrons."}, "notes": ["Sites are numbered by element in the order of the structure's list, and are given only where an element's atoms differ by 0.05 e or more.", "A Bader charge is not an oxidation state: in a salt it's usually smaller, and in an alloy it also counts how the atoms share the space.", "Our own script averages the atoms' charges, and gives any maximum of the density on a bond between two like atoms of a non-metal or metalloid to those atoms.", "The remaining notes are on the crystal's structure and ground state.", "In a crystal of molecules, the gap in r²SCAN+rVV10 was typically 35 to 45% narrower than by G₀W₀ in our tests."], "structure": {"cell": {"a": 11.085, "b": 5.565, "c": 11.739, "beta": 119.47}, "sites": [["C", "2a", 0.0089, 0.0257, 0.1119], ["C", "2a", 0.0401, 0.845, 0.3216], ["C", "2a", 0.0735, 0.8476, 0.221], ["C", "2a", 0.0956, 0.6734, 0.4194], ["C", "2a", 0.1638, 0.6721, 0.2217], ["C", "2a", 0.1878, 0.5, 0.4205], ["C", "2a", 0.2204, 0.5003, 0.3196], ["C", "2a", 0.2447, 0.8408, 0.8349], ["C", "2a", 0.2483, 0.3231, 0.5281], ["C", "2a", 0.2504, 0.0113, 0.9228], ["C", "2a", 0.3176, 0.6214, 0.8769], ["C", "2a", 0.3316, 0.9577, 0.056], ["C", "2a", 0.3641, 0.1606, 0.5403], ["C", "2a", 0.3978, 0.5653, 0.0082], ["C", "2a", 0.403, 0.7382, 0.0966], ["C", "2a", 0.4486, 0.0624, 0.6774], ["H", "2a", 0.0316, 0.477, 0.6778], ["H", "2a", -0.0013, 0.2022, 0.1466], ["H", "2a", 0.0684, 1.0432, 0.061], ["H", "2a", 0.0957, 0.4668, 0.9597], ["H", "2a", 0.0682, 0.6717, 0.4962], ["H", "2a", 0.1893, 0.6699, 0.1437], ["H", "2a", 0.1829, 0.8775, 0.731], ["H", "2a", 0.195, 0.1795, 0.89], ["H", "2a", 0.2864, 0.3623, 0.3141], ["H", "2a", 0.3092, 0.4929, 0.8039], ["H", "2a", 0.3167, 0.0092, 0.473], ["H", "2a", 0.3812, -0.0142, 0.7112], ["H", "2a", 0.4303, 0.2525, 0.5097], ["H", "2a", 0.4529, 0.3967, 0.0403], ["H", "2a", 0.5189, 0.9216, 0.6815], ["O", "2a", 0.2066, 0.3061, 0.6068], ["N", "2a", 0.3595, 0.0879, 0.1655], ["N", "2a", 0.4416, 0.9614, 0.2679], ["N", "2a", 0.4697, 0.7502, 0.2295]], "relaxed_in": "r²SCAN+rVV10", "starting_structure": "a measured one from the Crystallography Open Database"}, "values": {"mean_charges_e": {"C": 0.11, "H": 0.07, "O": -1.2, "N": -0.53}, "charges_of_unlike_sites_e": {"C1": -0.02, "C2": -0.04, "C3": -0.02, "C4": -0.04, "C5": -0.03, "C6": -0.04, "C7": -0.05, "C8": -0.04, "C9": 1.01, "C10": -0.02, "C11": -0.05, "C12": 0.42, "C13": -0.02, "C14": 0.0, "C15": 0.39, "C16": 0.35, "H1": 0.07, "H2": 0.04, "H3": 0.03, "H4": 0.03, "H5": 0.08, "H6": 0.05, "H7": 0.06, "H8": 0.08, "H9": 0.07, "H10": 0.1, "H11": 0.07, "H12": 0.08, "H13": 0.05, "H14": 0.09, "H15": 0.08, "N1": -0.62, "N2": -0.1, "N3": -0.86}, "mean_basin_volumes_Å3": {"C": 10.1, "H": 6.3, "O": 18.1, "N": 13.0}}, "ground_state": {"method": "r²SCAN+rVV10", "program": "our DFT code", "energy_above_hull_meV_per_atom": 208, "magnetic_order": "none"}, "notes_on_the_results": {"notes": ["The remaining notes are on the crystal's structure and ground state.", "Its volume ends 8% smaller than in the measured structure from which it began. The calculation leaves out thermal and zero-point expansion."]}, "run_times": {"this_property": ["Our DFT code, r²SCAN+rVV10 single point with Bader charges (70 atoms, 64 k-points): 25 s on 16 vCPUs (AMD EPYC)."]}}